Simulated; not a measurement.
{"formula": "Ca2PtIrO6", "space_group": "C2/m", "property": "band gap", "method": {"name": "HSE06, without phonons or spin–orbit coupling", "program": "The DFT code (and the DFT code for the ground state's spin–orbit coupling)", "known_error": "In our one test on a magnet of a 4d or 5d metal HSE06's gap was about 2 eV wider than the measured one, and in 44 magnetic insulators of 3d metals it missed by 0.7 eV on average."}, "notes": ["Whether the gap is direct is judged in the zone of the magnetic cell, which is 4 times as large as the crystal's primitive cell and folds its bands.", "Spin–orbit coupling, which is left out, may change this gap.", "An atomic sphere holds only a third to three quarters of a 4d or 5d ion's spin.", "The remaining notes are on the crystal's structure and ground state.", "The magnetic orders were compared without spin–orbit coupling, which is strong on Ir, and can change which is lowest.", "r²SCAN can choose the wrong magnetic order, or give one to a crystal that really has none."], "caution": "Some of these results are doubtful; see the notes after them.", "structure": {"cell": {"a": 9.856, "b": 3.161, "c": 7.297, "beta": 90.15}, "sites": [["Ca", "4i", 0.2482, 0, 0.2546], ["Pt", "2a", 0, 0, 0], ["Ir", "2c", 0, 0, 0.5], ["O", "4i", 0.0807, 0, 0.7463], ["O", "4i", 0.3712, 0, 0.9552], ["O", "4i", 0.3744, 0, 0.5511]], "relaxed_in": "r²SCAN", "starting_structure": "a calculated one from the Materials Project"}, "values": {"band_gap_eV": 1.51, "gap_type": "indirect", "least_direct_gap_eV": 1.55, "band_gap_with_spin_orbit_eV": null, "sizes_of_the_largest_moments_within_atomic_spheres_μB": {"Ir": 0.49}}, "ground_state": {"method": "r²SCAN", "program": "The DFT code, and the DFT code for spin–orbit coupling, in r²SCAN's locally collinear form", "energy_above_hull_meV_per_atom": 5, "band_gap_eV": 0.28, "band_gap_with_spin_orbit_eV": 0.35, "magnetic_order": "antiferromagnetic"}, "notes_on_the_results": {"notes": ["HSE06 can hold up moments and open a false gap in a compound of a 4d or 5d metal that is really a metal, as many ruthenates and molybdates are.", "HSE06 with spin–orbit coupling isn't set up here for magnets. The change that the coupling makes in r²SCAN would leave a gap of 1.56 eV, but what it does to this partly filled shell there needn't hold in HSE06.", "The remaining notes are on the crystal's structure and ground state.", "The two runs' gaps are 0.35 eV with the coupling and 0.30 eV without it. The gap with the coupling is given as it stands, so its difference from the ground state's own gap includes the change of PAW data. The spins' common axis was held where it started, and another may be lower in energy.", "With spin–orbit coupling, Ir's spin density can point many ways within each atom, and r²SCAN has no unique form for that. The run with it takes the locally collinear form, which follows the spin's direction at each point. The gap and Ir's spin can depend strongly on that choice, and on the code. The projected form, which is the DFT code's default and takes only the spin along one axis, tends to give narrower gaps, and the multicollinear form wider ones. None is known to be the most accurate."]}, "run_times": {"this_property": ["HSE06 single point with band energies (40 atoms, 16 k-points, bands at 8 k-points, spin-polarised): 2.0 min on 32 vCPUs (AMD EPYC).", "HSE06 single point with band energies (40 atoms, 16 k-points, bands at 14 k-points, spin-polarised): 2.3 min on 32 vCPUs (AMD EPYC).", "Together these used 2.3 vCPU-hours."]}}